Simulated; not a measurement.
{"formula": "BaGe2O5", "space_group": "Cmce", "property": "point defect", "of": {"defect": "interstitial H"}, "method": {"name": "DD-RSH-CAM supercell at one k-point, with the atoms held where r²SCAN left them after a search in PBEsol, and corrected for its size", "program": "VASP 6.6.1, with our DFT code for the band gap and the permittivities, and pydefect 0.10.1 for the correction", "known_error": "Hydrogen's levels were 0.13 eV from measured ones on average in eight semiconductors, though in wide gaps it came out deep where a shallow state is also seen."}, "notes": ["Charges from +1 to −1 were calculated, in a supercell of 96 atoms whose images lie 9.7 Å apart. There, at one mean-value k-point, away from Γ, VASP relaxed eleven defect structures with PBEsol, and then, with r²SCAN, the best at each charge that the defect held. A relaxation stops, often at its first step in the second functional, once it is predicted to gain under 4 meV more in the first or 8 meV in the second, and that gain is counted. One that runs out of steps may have up to 50 meV left. The size correction (after Kumagai and Oba) uses a static permittivity of 11.1 to 14.9 by axis.", "Only its likeliest places were calculated, so a lower one may have been missed. Only the nearest neighbours are listed, so longer bonds may be left out.", "In our tests on nine oxides of Zn, Cd or main-group metals, DD-RSH-CAM's gap was always wider than the measured one, by 0.7 eV on average. So this gap may be too wide, and levels may lie nearer one edge or both than is given.", "The remaining notes are on the crystal's structure and ground state.", "The measured crystal that matches it was made under high pressure, and may be only metastable at normal pressure.", "The gap in r²SCAN is typically 20 to 30% too narrow, by our tests."], "structure": {"cell": {"a": 5.546, "b": 9.874, "c": 14.359}, "sites": [["Ba", "8f", 0, 0.1629, 0.0806], ["Ge", "8f", 0, -0.0041, 0.359], ["Ge", "8f", 0, 0.1721, 0.8176], ["O", "8e", 0.25, 0.2536, 0.25], ["O", "8f", 0, -0.0055, 0.2386], ["O", "8f", 0, 0.1676, 0.3989], ["O", "16g", 0.2437, 0.0903, 0.9063]], "relaxed_in": "r²SCAN", "starting_structure": "a measured one from the Crystallography Open Database"}, "values": {"host_band_gap_eV": 5.51, "stable_charges": [1, -1], "transition_levels": [{"charges": "+1/-1", "above_valence_band_eV": 5.11, "below_conduction_band_eV": 0.4}]}, "ground_state": {"method": "r²SCAN", "program": "our DFT code", "energy_above_hull_meV_per_atom": 29, "magnetic_order": "none"}, "notes_on_the_results": {"notes": ["VASP then ran DD-RSH-CAM on three of the defect's structures and on the perfect cell, with the atoms held. Those are the states that were stable in r²SCAN or might become so, and the hybrid hasn't tested any other charge. The valence-band top is the perfect cell's highest level, moved by r²SCAN's step from its k-point to the true top, and the gap of 5.5 eV is DD-RSH-CAM's by our DFT code. DD-RSH-CAM's share of exact exchange falls from 100% at short range to 26% at long range, which is the inverse of the crystal's electronic permittivity, and is half way between at 0.3 Å.", "As the Fermi level rises through the gap, the defect's charge goes from +1 to −1. (+1/−1) lies 5.11 eV above the valence-band top and 0.40 eV below the conduction-band bottom. It takes more than one electron at once (negative U), and there the charge 0 lies 0.38 eV higher by a hydrogen-like estimate.", "Counting from the valence-band top, the study from r²SCAN's energies, in HSE06's gap of 3.9 eV, has (+1/−1) at 3.88 eV. That puts (+1/−1) 0.03 eV below HSE06's conduction-band bottom.", "At a charge of +1, it has 1 O at 1.01 Å. At a charge of −1, it has 2 Ge at 1.76 Å."]}, "run_times": {"this_property": ["Our DFT code, r²SCAN DFPT permittivity and Born charges with their ground state (32 atoms, 50 k-points, further k-points of its own for the field's response): 62 s on 16 vCPUs (AMD EPYC).", "Our DFT code, RPA@r²SCAN dielectric matrix at one q-point with its ground state (32 atoms, 3 k-points, 1,640 empty bands, 150 eV screening cutoff): 60 s on 16 vCPUs (AMD EPYC).", "Our DFT code, DD-RSH-CAM single point (32 atoms, 32 k-points): 3.3 min on 16 vCPUs (AMD EPYC).", "Our DFT code, r²SCAN single point (32 atoms, 32 k-points): 18 s on 4 vCPUs (AMD EPYC).", "Our DFT code, HSE06 single point (32 atoms, 32 k-points): 2.7 min on 16 vCPUs (AMD EPYC).", "Our DFT code, r²SCAN single point with band energies (32 atoms, 54 k-points, bands at 4 k-points): 33 s on 4 vCPUs (AMD EPYC).", "Our DFT code, r²SCAN DFPT Γ-point phonons, permittivity and Born charges with their ground state (32 atoms, 50 k-points, further k-points of its own for the field's response): 3.4 min on 16 vCPUs (AMD EPYC).", "pydefect, finite-size charge corrections, 19 runs: 2 to 3 s each on 4 vCPUs (AMD EPYC), summing to 40 s.", "Its runs, timed or not, include those on the perfect crystal, and the semilocal search for the defect's structures."]}}